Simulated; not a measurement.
{"formula": "Y11Fe4Ga9", "space_group": "Cmmm", "property": "magnetic ground state among collinear orders", "method": {"name": "r²SCAN", "program": "dft", "known_error": "On metals of V to Ni other than oxides and halides in our tests, it told rightly whether a magnet has a net moment or is an antiferromagnet in 82 of 96, made strong magnets' net moments 14% too large on average, and gave moments to 13 of 22 that have no magnetic order. Its competing phases and elements may have used any of our builds. Put on one zero, their energies agreed within 0.13 meV per atom in nine of ten, but about one magnetic run in fifty ended in another state."}, "notes": ["The moments are spins alone, and a site's is that within a sphere whose radius is about 0.4 of its atom's shortest bond.", "A label such as Y2 counts that element's sites, in the structure's order.", "r²SCAN puts the magnetic metals Cr, Fe and Co too low in energy beside many of their compounds, so one that has been made can seem unstable, most of all where that element is among its competing phases.", "Plain r²SCAN's moments in the antiferromagnetic metals that we tested were about right where the measured ones are large, but 1 to 2 μB too high where those are about 2 μB or less. Plain r²SCAN also gives moments, small or large, to many metals that have no magnetic order."], "caution": "Some of these results are doubtful; see the notes after them.", "values": {"magnetic_order": "antiferromagnetic", "kind_of_order_is_decided_in_this_method": true, "net_moment_μB_per_formula_unit": 0.0, "site_moments_μB": {"Y2": [0.18, -0.18], "Y3": [0.03, -0.03], "Y4": [0.17, -0.17], "Y5": [0.17, -0.17], "Fe": [2.22, -2.22]}, "list_of_orders": [{"order": "the ground state's order (spins opposed in none of the Fe–Fe pairs at 3.68 Å, none at 3.98 Å, none at 4.03 Å and all at 6.83 Å)", "energy_meV_per_magnetic_atom": -9.6}, {"order": "parallel spins", "energy_meV_per_magnetic_atom": 0}, {"order": "spins opposed in none of the Fe–Fe pairs at 3.68 Å, all at 3.98 Å, none at 4.03 Å and all at 6.83 Å", "energy_meV_per_magnetic_atom": 15.9}, {"order": "spins opposed in none of the Fe–Fe pairs at 3.68 Å, half at 3.98 Å, half at 4.03 Å and half at 6.83 Å", "energy_meV_per_magnetic_atom": 16.0}, {"order": "spins opposed in all of the Fe–Fe pairs at 3.68 Å, all at 3.98 Å, none at 4.03 Å and all at 6.83 Å", "energy_meV_per_magnetic_atom": 189}]}, "structure": {"cell": {"a": 13.646, "b": 20.437, "c": 3.679}, "sites": [["Y", "2a", 0, 0, 0], ["Y", "4g", 0.3007, 0, 0], ["Y", "4i", 0, 0.1697, 0], ["Y", "4i", 0, 0.3702, 0], ["Y", "8p", 0.2437, 0.1696, 0], ["Fe", "8q", 0.1476, 0.4025, 0.5], ["Ga", "2c", 0.5, 0, 0.5], ["Ga", "8q", 0.1033, 0.2694, 0.5], ["Ga", "8q", 0.1494, 0.0704, 0.5]], "relaxed_in": "r²SCAN", "starting_structure": "a guess, made by putting other elements into a known structure and scaling its cell"}, "ground_state": {"method": "r²SCAN", "program": "dft", "energy_above_hull_meV_per_atom": 183}, "notes_on_the_results": {"notes": ["By their coarse meshes of k-points, the list's energies can be several meV off.", "Spins are parallel out to 6.75 Å, and opposed in all of the Fe–Fe pairs at 6.83 Å and in none at 7.36 Å. The spins form (010) layers 4.0 to 6.2 Å apart, two up and two down.", "This is the lowest state found from 23 collinear starts. The list's distances and energies, per Fe, are from rougher runs with fewer k-points, on the structure relaxed from parallel spins. With the full k-points, and relaxed only where that promised a gain, this state lies 11.0 meV per Fe below parallel spins. Relaxing this order promised next to no gain, so its structure is the one to which the parallel start relaxed. The list leaves out further states, from +20 up."]}}